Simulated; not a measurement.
{"formula": "LaCu6P2", "space_group": "P4/mmm", "property": "Bader charges", "method": {"name": "r²SCAN, with Bader's analysis of the density", "program": "our DFT code", "known_error": "In our tests on over 100 crystals, our DFT code's and VASP's mean charges of an element differed by 0.01 e in the median, and by about 0.3 e at most, in perchlorates, where our DFT code's match a calculation with all the electrons."}, "notes": ["Sites are numbered by element in the order of the structure's list, and are given only where an element's atoms differ by 0.05 e or more.", "A Bader charge is not an oxidation state: in a salt it's usually smaller, and in an alloy it also counts how the atoms share the space.", "Our own script averages the atoms' charges, and gives any maximum of the density on a bond between two like atoms of a non-metal or metalloid to those atoms.", "Electrons between the atoms, as in an electride, count as an atom's unless the density has a maximum there."], "structure": {"cell": {"a": 3.907, "c": 8.626}, "sites": [["La", "1a", 0, 0, 0], ["Cu", "1b", 0, 0, 0.5], ["Cu", "1d", 0.5, 0.5, 0.5], ["Cu", "4i", 0, 0.5, 0.3179], ["P", "2h", 0.5, 0.5, 0.1772]], "relaxed_in": "r²SCAN", "starting_structure": "a calculated one from the Alexandria database"}, "values": {"mean_charges_e": {"La": 1.61, "Cu": 0.06, "P": -0.98}, "charges_of_unlike_sites_e": {"Cu1": -0.06, "Cu2": 0.08, "Cu3": 0.08}, "mean_basin_volumes_Å3": {"La": 21.1, "Cu": 12.0, "P": 19.2}}, "ground_state": {"method": "r²SCAN", "program": "our DFT code", "energy_above_hull_meV_per_atom": 28, "magnetic_order": "none"}, "run_times": {"this_property": ["Our DFT code, r²SCAN single point with Bader charges (9 atoms, 648 k-points): 27 s on 4 vCPUs (AMD EPYC)."]}}